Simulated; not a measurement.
{"formula": "PtAu5", "space_group": "Cmmm", "property": "optical response and colour of a metal", "method": {"name": "r²SCAN", "program": "dft", "known_error": "In our tests on 21 metals, its reflectance near 633 nm missed the measured one by 4 percentage points in the median, but by 19 to 28 in copper, TiN and AuAl₂, and in an earlier test by 38 in VN."}, "notes": ["The spectrum is that of independent particles, without local fields or spin–orbit coupling. The free electrons' damping isn't calculated, but taken as 0.1 eV. The transitions between bands are smeared by 0.1 eV, and their lifetimes, which would smooth peaks and dips, are left out.", "A reflectance is a flat surface's at normal incidence, and the colour is that of its mirror reflection in daylight. They and ε are means over polarisations. The film is free-standing and has that mean ε, and the sunlight is AM1.5G. The sphere is far smaller than the wavelength, and a value for a range is a mean over photon energy.", "r²SCAN puts the filled d bands of Au too high, so any transitions from them begin too low, in a true metal by some tenths of an eV.", "The lowest plasmon is taken as the first energy at which ε₁ rises through zero with an ε₂ under 2, or under 5 if that zero is sharp."], "caution": "The crystal's structure or ground state is in some doubt; see the notes after the results.", "structure": {"cell": {"a": 4.893, "b": 8.666, "c": 4.884}, "sites": [["Pt", "2a", 0, 0, 0], ["Au", "2c", 0.5, 0, 0.5], ["Au", "4i", 0, 0.3328, 0], ["Au", "4j", 0, 0.1645, 0.5]], "relaxed_in": "r²SCAN", "starting_structure": "a calculated one from the Alexandria database"}, "values": {"unscreened_plasma_energy_of_free_electrons_eV": 7.71, "least_unscreened_plasma_energy_over_polarisations_eV": 7.48, "polarisation_of_plasmon_and_onset": "none, as they are those of the mean ε", "lowest_plasmon_eV": null, "interband_onset_eV": null, "reflectance_percent": {"450 nm": 53, "550 nm": 62, "633 nm": 65, "650 nm": 65}, "permittivity_at_633_nm": {"ε1": -9.6, "ε2": 14}, "interband_ε2": {"0.5 eV": 20, "0.75 eV": 9.5, "1 eV": 12, "1.25 eV": 14, "1.5 eV": 13, "2 eV": 13, "3 eV": 7.9, "5 eV": 5.6}, "plasmonic_quality_−ε1/ε2_at_633_nm": 0.69, "colour_CIELAB": {"L*": 83, "a*": -1, "b*": 8, "C*": 8}, "sunlight_absorbed_by_an_opaque_piece_percent": 29, "daylight_through_a_10_nm_film_percent": 32, "width_of_hyperbolic_range_eV": 0.0, "absorption_of_a_small_sphere_in_water_um2_per_um3": {"400 to 700 nm": 24, "700 to 1350 nm": 4.4}, "mean_interband_ε2_from_800_to_2500_nm": 12}, "ground_state": {"method": "r²SCAN", "program": "dft", "energy_above_hull_meV_per_atom": 30, "magnetic_order": "none"}, "notes_on_the_results": {"notes": ["The free electrons' plasma energy is 7.71 eV (7.7 along a, 8.0 along b and 7.5 along c). The mean ε₁ first rises through zero at 4.72 eV, but with an ε₂ of 5.8 that is too damped to count as a plasmon. The mean ε has no plasmon up to 24 eV.", "Up to 8 eV, the mean ε₂ of the transitions between bands has a local peak of 14 at 1.3 eV. It is already over 1 at 0.3 eV, the lowest energy that is looked at, so no onset is given.", "At 633 nm, depending on the polarisation, it reflects 65% along a, 68% along b and 62% along c, a contrast of 6 points.", "The absorption of a small sphere of it in water has no strong, clear peak between 0.5 and 5 eV, but rises to 67 μm² per μm³ by 5 eV. The sphere's plasmon needs ε₁ near −3.5 and a small ε₂.", "From 4.56 eV to 5.74 eV, ε₁ is negative for one polarisation and positive for another. But to count as hyperbolic it has to be larger in size than ε₂ in both, and no such range is 0.05 eV wide. Within that stretch it comes nearest at 5.32 eV, where ε is 0.04 + 5.8i along a, 0.84 + 4.8i along b and −0.39 + 5.5i along c.", "The remaining notes are on the crystal's structure and ground state.", "Another structure of this formula, one from Alexandria in space group Cmmm too but with its atoms arranged differently, lies 16 meV per atom below the crystal."]}, "run_times": {"this_property": ["r²SCAN single point with independent-particle optics (6 atoms, 560 k-points, 280-point k-mesh for the optics, 97 bands, k·p interpolation between the k-points): 60 s on 4 vCPUs (AMD EPYC)."]}}